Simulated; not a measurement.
{"formula": "LaCu3Ru4O12", "space_group": "Im-3", "property": "phonon-limited electrical resistivity", "method": {"name": "An attempt at harmonic phonons and their coupling to each spin's electrons by linear response in PBEsol, without spin–orbit coupling, and then at the Boltzmann equation with the spins held as they came out, whose result our own script scales to the converged plasma energies", "program": "dft"}, "notes": ["Magnons and disorder of the spins are left out. They add to the resistivity and mix the two spins' currents, the more so the nearer the ordering temperature is, which isn't calculated here.", "These numbers are for spins that are held in order, which can itself make directions differ. If the real crystal orders only below 300 K, or not at all, then at 300 K its current isn't polarised, and any disordered moments may scatter more than the phonons do.", "It's in PBEsol since we don't run r²SCAN's linear response on magnets.", "The remaining notes are on the crystal's structure and ground state.", "r²SCAN binds monovalent Cu in oxides too weakly against divalent Cu and the metal, by about 0.1 eV for each Cu atom in our test against measurement. So it makes Cu₂O unstable against CuO and Cu, though the real one is stable.", "Without a U, r²SCAN can turn an insulating oxide or halide with moments into a metal.", "r²SCAN can give a metal moments that are too large, or that the real one lacks, and can choose the wrong order."], "caution": "Some of these results are doubtful; see the notes after them.", "values": {"resistivity_300K_microohm_cm": null}, "structure": {"cell": {"a": 7.471}, "sites": [["La", "2a", 0, 0, 0], ["Cu", "6b", 0, 0.5, 0.5], ["Ru", "8c", 0.25, 0.25, 0.25], ["O", "24g", 0, 0.1727, 0.3084]], "relaxed_in": "r²SCAN", "starting_structure": "a calculated one from the Materials Project"}, "ground_state": {"method": "r²SCAN", "program": "dft", "energy_above_hull_meV_per_atom": 9, "magnetic_order": "ferrimagnetic"}, "notes_on_the_results": {"notes": ["No value is given. PBEsol loses or turns 79% of its moments, so the response would be of another state than the ground state's. Either state may be the real one.", "Its moments change by 100% with the smearing and k-points of the linear response, so they are too fragile for it. The run's numbers follow all the same. They may be far off.", "The DFT code relaxed the crystal again in PBEsol, starting from the ground state's magnetic order, where its volume is 1.9% smaller. The moments within its atoms' spheres are 76% below the ground state's, and its net moment is 1.63 μB per formula unit, against the ground state's 4.00. Linear response gave its harmonic phonons and their coupling to each spin's electrons, on a mesh that stands for a supercell 13 Å wide.", "With the spins held as they came out, the Boltzmann equation gives a perfect crystal 104 μΩ cm from phonons at 300 K. The mean free path, weighted by the current, is 1.71 nm. That is so short that a real crystal's resistivity would begin to saturate.", "Carriers, in PBEsol: those of each spin have a plasma energy of 1.84 eV and 0.51 states per eV per atom, with λ = 0.66 and λ_tr = 0.70. λ_tr counts each collision by how much it turns the current.", "The two spins conduct alike along every direction, so the current isn't polarised.", "By Drude's formula, the resistivity is scaled from the plasma energies on the Fermi surface's mesh to the converged ones. On half as many points along each axis of that mesh, it differs by 6%. For a spin that carries much of the current, the density of states on the mesh for the Fermi surface is 4% below the converged one, so λ is probably about as much too low. The phonons' own mesh wasn't refined.", "The remaining notes are on the crystal's structure and ground state.", "The ground state leaves out spin–orbit coupling, which is strong on Ru, and can change or remove the moments, and with them the order and any gap."], "on_the_method": {"known_error": "It leaves out magnons and disorder of the spins, and in our tests it gave 0.24 to 0.79 times the measured resistivities of seven magnets that are ordered at 300 K, and Fe's current a polarisation of 21%, against 77% measured in a film (arXiv:2412.20531). Those runs had passed the checks that this one failed."}}, "run_times": {"this_property": ["PBEsol single point (20 atoms, 4×4×4 k-mesh, spin-polarised): 14 s on 4 vCPUs (Intel Xeon).", "PBEsol single point (20 atoms, 8×8×8 k-mesh, spin-polarised): 33 s on 16 vCPUs (Intel Xeon).", "PBEsol relaxation (20 atoms, 6×6×6 k-mesh, spin-polarised, 6 steps): 17 s on 16 vCPUs (Intel Xeon).", "PBEsol DFPT electron–phonon coupling with its ground state and Boltzmann resistivity (20 atoms, 6×6×6 k-mesh, 2×2×2 q-mesh, 14×14×14 fine k- and q-mesh, spin-polarised): 4.4 h on 60 vCPUs (Intel Xeon).", "Together these used 265 vCPU-hours."]}}